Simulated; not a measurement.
{"formula": "SrMgSnSe4", "space_group": "Fdd2", "property": "the band gap in the modified Becke–Johnson potential, a semilocal stand-in for a hybrid", "method": {"name": "the mBJ potential, starting from the crystal as relaxed in r²SCAN+rVV10", "program": "VASP 6.6.1", "run_in": "mBJ", "in_general": "Tran and Blaha's potential (2009) is made for gaps. It is self-consistent on the ground state's structure and magnetic order, without spin–orbit coupling. In our tests against measured gaps, it erred by 0.2 eV without bias for 29 common s–p semiconductors, where r²SCAN was 0.55 too low. mBJ averaged 0.7 too low for wide-gap insulators, 0.4 for empty d shells and 1.3 for copper(I). Open d shells can be far off. VASP gives the potential and its levels, and our own scripts find the band edges.", "caveats": ["The authors of mBJ fitted its two parameters to the measured band gaps of 23 solids, and this crystal may have been among them."]}, "values": {"band_gap_in_mBJ_in_eV": 2.72, "excess_of_the_least_direct_gap_over_the_band_gap_in_mBJ_in_eV": 0}, "structure": {"cell": {"a": 21.787, "b": 21.918, "c": 13.425}, "sites": [["Sr", "8a", 0, 0, 0], ["Sr", "8a", 0, 0, 0.496], ["Sr", "16b", 0.0018, 0.2473, 0.9976], ["Mg", "16b", 0.0732, 0.3745, 0.283], ["Mg", "16b", 0.1126, 0.3764, 0.7501], ["Sn", "16b", 0.0693, 0.1252, 0.2067], ["Sn", "16b", 0.1151, 0.1246, 0.7473], ["Se", "16b", 0.0319, 0.1232, 0.8767], ["Se", "16b", 0.0328, 0.3758, 0.6137], ["Se", "16b", 0.037, 0.3743, 0.1026], ["Se", "16b", 0.0389, 0.1268, 0.3875], ["Se", "16b", 0.1231, 0.2147, 0.6286], ["Se", "16b", 0.1236, 0.0365, 0.6249], ["Se", "16b", 0.124, 0.0348, 0.1288], ["Se", "16b", 0.1241, 0.2146, 0.1257]], "relaxed_in": "r²SCAN+rVV10", "starting_structure": "a measured one from the Crystallography Open Database"}, "notes_on_the_results": {"notes": ["Band gap in mBJ, by VASP, on the structure that r²SCAN+rVV10 gave: 2.72 eV, direct, at Γ.", "The potential's strength c, which follows from the cell's mean of |∇ρ|/ρ, is 1.25. Becke and Johnson's own potential has c = 1.", "Band gap in r²SCAN+rVV10 itself, by our DFT code in the ground state: 2.40 eV, direct, at Γ."]}, "run_times": {"this_calculation": ["VASP, mBJ ground state and band-edge search (56 atoms, 2×2×2 k-mesh): 1.8 h on 60 vCPUs (AMD EPYC)."]}}